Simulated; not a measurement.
{"formula": "Gd3Y13O24", "space_group": "C2", "property": "electronic permittivity and Born charges", "method": {"name": "HSE06 perturbation theory, with the ions held, on the structure from r²SCAN, in its magnetic order", "program": "dft", "known_error": "In our tests of HSE06 on 15 magnetic insulators, beside four in which it gave no value or didn't finish, the electronic permittivity was typically 6% from the measured one, and no crystal's mean error was much over 10%, except in two compounds of Eu, whose values were 20 and 51% too high."}, "notes": ["The indices and the reflectance, at normal incidence, hold well below the gap and above the vibrations, and the polarisability is by Clausius and Mossotti's relation. A single permittivity is a mean over directions, and the single index and the reflectance follow from the mean electronic permittivity. The principal indices are listed lowest first, and the birefringence is their spread.", "Tensors have x along a and y in the plane of a and b, and a Born tensor is that of the atom at its site's listed position, with a row for each direction of the field. An element's sites are numbered in the structure's order.", "The structure's stability wasn't tested in HSE06.", "The remaining notes are on the crystal's structure and ground state.", "The gap in r²SCAN is typically 20 to 30% too narrow, by our tests.", "r²SCAN can choose the wrong magnetic order, or give one to a crystal that really has none."], "caution": "The crystal's structure or ground state is in some doubt; see the notes after the results.", "structure": {"cell": {"a": 15.044, "b": 10.648, "c": 10.641, "beta": 134.94}, "sites": [["Gd", "2a", 0, 0, 0], ["Gd", "4c", 0.2178, 0.5314, 0.968], ["Y", "2a", 0, 0.4981, 0], ["Y", "2b", 0, 0.064, 0.5], ["Y", "2b", 0, 0.5648, 0.5], ["Y", "4c", 0.0017, 0.2825, 0.253], ["Y", "4c", 0.0014, 0.7808, 0.251], ["Y", "4c", 0.2179, 0.0319, 0.4684], ["Y", "4c", 0.2495, 0.7822, 0.7164], ["Y", "4c", 0.2497, 0.281, 0.7818], ["O", "4c", 0.0979, 0.411, 0.7054], ["O", "4c", 0.0978, 0.6519, 0.99], ["O", "4c", 0.0983, 0.9116, 0.4887], ["O", "4c", 0.1, 0.1533, 0.2111], ["O", "4c", 0.1281, 0.1422, 0.7789], ["O", "4c", 0.1291, 0.9189, 0.9773], ["O", "4c", 0.1302, 0.423, 0.2818], ["O", "4c", 0.13, 0.6408, 0.4784], ["O", "4c", 0.1387, 0.3776, 0.0193], ["O", "4c", 0.1389, 0.6848, 0.7581], ["O", "4c", 0.1411, 0.1825, 0.5215], ["O", "4c", 0.1432, 0.8797, 0.2647]], "relaxed_in": "r²SCAN", "starting_structure": "a calculated one from the Materials Project"}, "values": {"electronic_permittivity": 3.54, "refractive_index": 1.88, "principal_refractive_indices": [1.882, 1.883, 1.883], "birefringence": 0.001, "reflectance_below_the_gap": 0.094, "electronic_polarisability_Å3_per_formula_unit": 66.1, "electronic_permittivity_tensor": [[3.54, 0, 0], [0, 3.55, 0], [0, 0, 3.55]], "born_charges_e": [{"site": "Gd1", "mean": 3.68, "tensor": [[3.42, 0, -0.2], [0, 3.53, 0], [-0.14, 0, 4.1]]}, {"site": "Gd2", "mean": 3.68, "tensor": [[3.57, -0.28, -0.01], [-0.29, 3.93, 0.29], [-0.02, 0.25, 3.54]]}, {"site": "Y1", "mean": 3.59, "tensor": [[4.05, 0, -0.13], [0, 3.43, 0], [-0.18, 0, 3.3]]}, {"site": "Y2", "mean": 3.6, "tensor": [[4.0, 0, -0.13], [0, 3.45, 0], [-0.18, 0, 3.35]]}, {"site": "Y3", "mean": 3.59, "tensor": [[3.3, 0, -0.18], [0, 3.43, 0], [-0.13, 0, 4.05]]}, {"site": "Y4", "mean": 3.74, "tensor": [[4.17, 0.03, -0.01], [-0.05, 3.75, -0.62], [0.03, -0.6, 3.29]]}, {"site": "Y5", "mean": 3.73, "tensor": [[3.29, 0.62, 0.03], [0.63, 3.74, 0], [-0.02, -0.06, 4.16]]}, {"site": "Y6", "mean": 3.6, "tensor": [[3.48, 0.22, -0.03], [0.26, 3.81, -0.26], [-0.03, -0.23, 3.51]]}, {"site": "Y7", "mean": 3.6, "tensor": [[3.65, 0.26, 0.18], [0.23, 3.51, 0.24], [0.19, 0.24, 3.65]]}, {"site": "Y8", "mean": 3.61, "tensor": [[3.63, 0.27, 0.17], [0.24, 3.55, 0.23], [0.17, 0.27, 3.64]]}, {"site": "O1", "mean": -2.44, "tensor": [[-2.24, -0.01, -0.01], [0.02, -2.68, 0.19], [-0.03, 0.3, -2.39]]}, {"site": "O2", "mean": -2.43, "tensor": [[-2.39, -0.28, -0.03], [-0.19, -2.68, -0.02], [0, 0.01, -2.23]]}, {"site": "O3", "mean": -2.42, "tensor": [[-2.33, 0.32, -0.04], [0.24, -2.65, 0.01], [0, -0.02, -2.27]]}, {"site": "O4", "mean": -2.44, "tensor": [[-2.26, 0.03, 0], [-0.01, -2.7, -0.29], [-0.04, -0.38, -2.36]]}, {"site": "O5", "mean": -2.44, "tensor": [[-2.29, 0.11, -0.17], [0.15, -2.3, 0.26], [-0.2, 0.17, -2.74]]}, {"site": "O6", "mean": -2.46, "tensor": [[-2.81, -0.13, -0.2], [-0.22, -2.3, -0.17], [-0.16, -0.13, -2.27]]}, {"site": "O7", "mean": -2.42, "tensor": [[-2.3, -0.1, -0.15], [-0.14, -2.27, -0.21], [-0.19, -0.14, -2.7]]}, {"site": "O8", "mean": -2.42, "tensor": [[-2.68, 0.13, -0.19], [0.21, -2.27, 0.15], [-0.15, 0.1, -2.31]]}, {"site": "O9", "mean": -2.43, "tensor": [[-2.29, -0.12, 0.15], [-0.18, -2.35, 0.17], [0.24, 0.17, -2.65]]}, {"site": "O10", "mean": -2.43, "tensor": [[-2.66, -0.16, 0.24], [-0.17, -2.35, 0.17], [0.15, 0.12, -2.28]]}, {"site": "O11", "mean": -2.43, "tensor": [[-2.26, 0.09, 0.15], [0.14, -2.33, -0.18], [0.24, -0.17, -2.69]]}, {"site": "O12", "mean": -2.44, "tensor": [[-2.66, 0.17, 0.23], [0.18, -2.34, -0.11], [0.15, -0.06, -2.3]]}]}, "ground_state": {"method": "r²SCAN", "program": "dft", "energy_above_hull_meV_per_atom": 1, "magnetic_order": "ferrimagnetic", "kind_of_order_is_decided_in_this_method": false}, "notes_on_the_results": {"notes": ["The remaining notes are on the crystal's structure and ground state.", "The magnetic order is undecided, since the lowest states are too close to rank with confidence."]}, "run_times": {"this_property": ["HSE06 single point (40 atoms, 4 k-points, spin-polarised): 74 s on 16 vCPUs (AMD EPYC).", "HSE06 DFPT permittivity and Born charges with their ground state (40 atoms, 4 k-points, spin-polarised): 16 min on 32 vCPUs (AMD EPYC).", "Together these used 9.1 vCPU-hours."]}}